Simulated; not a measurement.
{"formula": "Sc2V4O9", "space_group": "P2/c", "property": "band gap and magnetic moments under pressure", "method": {"name": "r²SCAN+U (U = 1 eV on V), from cells of slightly less and more volume with the shape and atoms relaxed, at 0 K", "program": "dft", "known_error": "In our tests of r²SCAN on nine mostly stiff crystals without moments, the gap's dE/d ln V was on average 1.0 eV from the measured one and its dE/dP 7 meV per GPa, though a soft crystal's error per GPa can be many times that, and those tests say nothing of a magnet's slopes."}, "notes": ["The remaining notes are on the crystal's structure and ground state.", "In our tests on oxides, the gap in r²SCAN with a U missed measured ones by 0.5 eV on average, and was about as often too wide as too narrow.", "r²SCAN+U can choose the wrong magnetic order, or give one to a crystal that really has none.", "With a U, an order of the d orbitals can distort a crystal far more than it really does."], "structure": {"cell": {"a": 8.897, "b": 5.155, "c": 16.529, "beta": 122.29}, "sites": [["Sc", "4g", 0.1063, 0.2486, 0.3553], ["Sc", "4g", 0.3924, 0.2433, 0.6449], ["V", "4g", 0.0667, 0.2545, 0.9857], ["V", "4g", 0.2337, 0.2461, 0.8147], ["V", "4g", 0.2696, 0.2568, 0.1856], ["V", "4g", 0.4326, 0.2577, 0.0156], ["O", "2e", 0, 0.9419, 0.25], ["O", "2f", 0.5, 0.435, 0.25], ["O", "4g", 0.022, 0.1009, 0.0824], ["O", "4g", 0.154, 0.407, 0.2496], ["O", "4g", 0.1589, 0.4402, 0.5832], ["O", "4g", 0.1862, 0.3856, 0.9193], ["O", "4g", 0.3137, 0.1106, 0.0835], ["O", "4g", 0.3431, 0.0496, 0.4197], ["O", "4g", 0.3452, 0.0936, 0.7521], ["O", "4g", 0.4835, 0.4138, 0.9164]], "relaxed_in": "r²SCAN+U (U = 1 eV on V)", "starting_structure": "a calculated one from the Alexandria database"}, "values": {"gap_slope_with_pressure_meV_per_GPa": -8.8, "gap_slope_with_log_volume_eV": 1.83, "least_direct_gap_slope_with_log_volume_eV": 1.83, "log_moment_slope_with_log_volume": 0.24, "hydrostatic_bulk_modulus_GPa": 207}, "ground_state": {"method": "r²SCAN+U", "program": "dft", "energy_above_hull_meV_per_atom": 36, "band_gap_eV": 1.04, "magnetic_order": "antiferromagnetic"}, "notes_on_the_results": {"notes": ["With 2% less and more volume (steps of 0.02 in ln V), and the shape and atoms relaxed, in the same magnetic order, the pressure changes by +4.32 and −3.97 GPa, which is a bulk modulus of 207 GPa. Each 1% of volume changes a by 0.29%, b by 0.32% and c by 0.37%, and the angles too.", "The r²SCAN+U gap changes by −35 meV when squeezed and by +38 meV when stretched, so dE/d ln V is 1.83 eV and dE/dP is −8.8 meV per GPa.", "The gap stays direct, so the least direct gap has nearly the same slope.", "The integral of the spin density's size, which is 0.55 μB per atom, changes by −0.48% when squeezed and by +0.48% when stretched, so d ln m/d ln V is 0.24.", "The remaining notes are on the crystal's structure and ground state.", "The crystal's relaxation began in space group P-3c1 with 30 atoms in the primitive cell, and didn't keep that symmetry.", "Against the structure on which the magnetic orders were first compared, the lowest one's relaxation shifts atoms by up to 0.07 Å."]}, "run_times": {"this_property": ["r²SCAN+U relaxation in a fixed cell, 7 runs (120 atoms, 36 k-points, spin-polarised): from 5.8 min (2 steps) to 13 min (7 steps) on 16 vCPUs (AMD EPYC), summing to 68 min.", "r²SCAN+U single point with band energies, 3 runs (120 atoms, 36 k-points, spin-polarised): from 4.6 min to 5.8 min (both of those: bands at 41 k-points) on 16 vCPUs (AMD EPYC), summing to 15 min.", "Together these used 22 vCPU-hours."]}}